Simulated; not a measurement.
{"formula": "Er", "space_group": "P6_3/mmc", "property": "plasma frequency and Fermi velocity", "method": {"name": "r²SCAN", "program": "Our DFT code and BoltzTraP2 26.3.1", "known_error": "In our tests on 28 metals, its plasma frequencies missed the measured ones by 13% in the median and were mostly too high, most of all in the magnets Fe and FeSn, at 1.7 and 2.6 times the measured."}, "notes": ["BoltzTraP2 interpolated the bands from 630 irreducible k-points. The sums over the Fermi surface are at 300 K, without spin–orbit coupling. The plasma frequency is Drude's, unscreened. All electrons are taken to have one mean free path λ, which isn't calculated. Correlations that make electrons heavier are left out.", "These are the figures of the magnetic order that is given, and can change much with that order.", "The remaining notes are on the crystal's structure and ground state.", "Er is calculated as trivalent, with its 4f electrons held in the core, so their moment and levels are left out. Its PAW file is pslibrary's, regenerated with an added f projector that was set by agreement with VASP.", "r²SCAN can give a metal moments that are too large, or that the real one lacks, and can choose the wrong order."], "structure": {"cell": {"a": 3.553, "c": 5.693}, "sites": [["Er", "2c", "1/3", "2/3", 0.25]], "relaxed_in": "r²SCAN", "starting_structure": "a measured one from the Crystallography Open Database"}, "values": {"plasma_frequency_eV": 3.44, "rms_fermi_velocity_1e5_m_per_s": 4.11, "resistivity_times_mean_free_path_1e-16_ohm_m2": 17.4, "lowest_plasma_frequency_eV": 3.21, "highest_plasma_frequency_eV": 3.87, "resistivity_times_mean_free_path_along_best_axis_1e-16_ohm_m2": 14.6, "resistivity_times_mean_free_path_along_worst_axis_1e-16_ohm_m2": 19.3, "spin_polarisation_of_current_percent": 2}, "ground_state": {"method": "r²SCAN", "program": "our DFT code", "energy_above_hull_meV_per_atom": 0, "magnetic_order_without_4f_moments": "ferromagnetic"}, "notes_on_the_results": {"notes": ["The plasma frequency is 3.21 eV in the ab plane and 3.87 along c, with a root mean square of 3.44.", "The resistivity times λ is 19.3 × 10⁻¹⁶ Ω m² in the ab plane and 14.6 along c, with a harmonic mean of 17.4.", "The mean plasma frequency is 2.45 eV for the majority spin and 2.41 eV for the minority spin, which add in squares. In these sums the two spins have 0.41 and 0.43 states per eV and atom, with root-mean-square velocities of 4.19 and 4.02 × 10⁵ m/s. With one relaxation time, the current's spin polarisation is 2%, in favour of the majority spin."]}, "run_times": {"this_property": ["Our DFT code, r²SCAN single point with band energies, 5 runs (2 atoms, 4,332 k-points, spin-polarised): from 23 s to 26 s (both of those: bands at 320 k-points) on 4 vCPUs (AMD EPYC), summing to 2.1 min.", "BoltzTraP2, band interpolation and Boltzmann transport, 3 runs (2 atoms, 7 bands): from 6 s (105 irreducible k-points) to 10 s (630 irreducible k-points) on 4 vCPUs, summing to 24 s.", "Together these used 9.9 vCPU-minutes."]}}